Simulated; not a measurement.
{"formula": "YMgGe", "space_group": "Pnma", "property": "magnetic ground state among collinear orders", "method": {"name": "r²SCAN", "program": "dft", "known_error": "On metals with no moment on V to Ni or in an f shell in our tests, it told rightly whether a magnet has a net moment or is an antiferromagnet in 4 of 7, gave moments to 7 of 18 that have no magnetic order, and made weak magnets' moments several times too large. Its competing phases and elements may have used any of our builds. Put on one zero, their energies agreed within 0.13 meV per atom in nine of ten, but about one magnetic run in fifty ended in another state."}, "notes": ["The moments are spins alone, and a site's is that within a sphere whose radius is about 0.4 of its atom's shortest bond.", "The polarisation is averaged over about 0.1 eV."], "caution": "Some of these results are doubtful; see the notes after them.", "structure": {"cell": {"a": 7.224, "b": 4.231, "c": 8.651}, "sites": [["Y", "4c", 0.0295, 0.25, 0.1724], ["Mg", "4c", 0.1429, 0.25, 0.5594], ["Ge", "4c", 0.2639, 0.25, 0.8737]], "relaxed_in": "r²SCAN", "starting_structure": "a calculated one from the Alexandria database"}, "values": {"magnetic_order": "ferromagnetic", "kind_of_order_is_decided_in_this_method": true, "net_moment_μB_per_formula_unit": 0.58, "magnetisation_T": 0.1, "site_moments_μB": {"Y": 0.21, "Mg": 0.03, "Ge": -0.04}, "spin_polarisation_at_fermi_level_percent": 1, "list_of_orders": [{"order": "parallel spins", "energy_meV_per_magnetic_atom": 0}, {"order": "spins opposed in half of the Y–Y pairs at 3.85 Å and none at 6.07 Å (0.2 μB on only half of the Y)", "energy_meV_per_magnetic_atom": 6.4}, {"order": "spins opposed in half of the Y–Y pairs at 3.85 Å and all at 6.07 Å (0.2 μB on only half of the Y)", "energy_meV_per_magnetic_atom": 11.3}, {"order": "no moments", "energy_meV_per_magnetic_atom": 16.9}]}, "ground_state": {"method": "r²SCAN", "program": "dft", "energy_above_hull_meV_per_atom": 50}, "notes_on_the_results": {"notes": ["By their coarse meshes of k-points, the list's energies can be several meV off.", "The crystal lies 50 meV per atom above another structure of this formula, one built by analogy with a form of TbMgSn, in space group I4/mmm.", "DFT often gives a metal weak moments that the real one lacks, so this one's may not be real.", "This is the lowest state found from 11 collinear starts. The list's distances and energies, per Y, are from rougher runs with fewer k-points, on the structure relaxed from parallel spins. With the two compared states relaxed and with the full k-points, the best other state lies 4.1 meV per Y higher."]}}